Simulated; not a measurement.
{"material": "amorphous C₅₂H₄₈ at 1.579 g/cm³", "family": "covalent amorphous films", "design": {"base": "C", "second": "H", "second_percent": 48, "third": null, "third_percent": 0, "fourth": null, "fourth_percent": 0, "packing": 69}, "nominal_atomic_percent": {"C": 52.0, "H": 48.0}, "method": "One cell of this glass, which learned potentials quenched from the melt and DFT then relaxed. One cell's values scatter about the glass's. Springs hindered gas molecules from forming while it was hot, and where there is Si they also hinder any O from bonding to C or H. The density is an input. So fast a quench leaves far more dangling bonds than a real film has, and the composition may really crystallise or unmix. VASP then calculated the cells in r²SCAN+rVV10 at one k-point, without spin. A cell counts as relaxed if no force is over 0.15 eV/Å. A learned potential proposes how the ions follow a strain or a field, and directions in which it slides are pinned. That can leave one cell's modulus a fifth too high. The moduli are Voigt's averages, an upper bound. Neighbours are counted within 0.4 Å of the sum of their covalent radii but not across four-membered rings, and their means are over the atoms other than hydrogen. The mean bond length averages each kind of bond's median, and leaves out bonds to hydrogen. The formation energy is from the elements' crystals and molecules, whose runs had their own cutoff and k-meshes, with no correction. The electrons' responses are plain r²SCAN's. The spectrum is of independent electrons on a finer mesh, with the empty bands raised by HSE06's shift. The index is at 633 nm, from ε∞ in a finite field, with that spectrum's dispersion. A defect's absorption can pull a cell's index below √ε∞.", "check_against_measurements": {"summary": "Against measurements on deposited films, at their measured densities, this method's mean error, and its root-mean-square error in a change, were: Young's modulus 15% high and 31% (9 cases, and 4 with no value); index 31% high and 76% (10 cases, and 7 with no value); dielectric constant κ 4% low and 23% (13 cases, and 1 with no value). Over amorphous materials of all sorts, they were 1% high and 2% for 50 bond lengths, and 1% high and 13% for 53 coordination numbers. The index did no better than predicting no change. No formation energy or thermal conductivity was compared.", "properties": {"Young's modulus": {"bar": "missed, with an error in a change of 31%, against a bar of 22% and 143% for predicting no change", "least_change_taken_as_resolved": "37%"}, "dielectric constant κ": {"bar": "missed, with an error in a change of 23%, against a bar of 15% and 40% for predicting no change", "least_change_taken_as_resolved": "27%"}, "mean bond length": {"bar": "missed, with an error in a change of 2.7% among films, against a bar of 2% and 22% for predicting no change", "least_change_taken_as_resolved": "4%"}, "mean coordination number": {"bar": "missed, with an error in a change of 13% (15% among films), against a bar of 10% and 69% for predicting no change", "least_change_taken_as_resolved": "17%"}}, "failed": {"refractive index": "an error in a change of 76%, against a bar of 3.5% and 18% for predicting no change"}}, "atoms_in_the_cell": {"C": 78, "H": 72}, "density_g_per_cm3": 1.579, "youngs_modulus_gpa": 61.01, "mean_coordination": 3.359, "mean_bond_length_angstrom": 1.434, "formation_energy_ev_per_atom": 0.039, "pressure_gpa": 3.91, "bulk_modulus_gpa": 55.731, "shear_modulus_gpa": 23.153, "failures": [], "structure_from_the_learned_potential": {"cubic_cell_side_angstrom": 10.201, "positions_angstrom": {"C": [[5.239, 3.684, 8.576], [3.079, 8.683, 10.022], [7.348, 4.293, 1.161], [4.424, 1.415, 6.23], [1.221, 2.893, 0.665], [5.729, 9.531, 6.769], [2.99, 8.646, 3.866], [6.396, 4.366, 8.505], [1.18, 6.934, 4.095], [7.632, 3.831, 8.091], [7.791, 2.457, 7.56], [7.968, 5.931, 5.955], [0.364, 5.94, 3.46], [8.869, 1.753, 3.285], [2.005, 7.532, 1.864], [2.666, 9.575, 8.943], [7.269, 1.372, 8.492], [4.871, 7.28, 0.87], [3.498, 2.793, 10.011], [5.846, 4.711, 3.087], [4.533, 4.795, 3.651], [6.386, 7.631, 8.662], [1.791, 2.818, 6.519], [6.778, 5.703, 5.152], [3.341, 0.882, 7.115], [5.712, 0.237, 2.376], [7.87, 0.276, 5.205], [9.817, 4.607, 1.47], [7.996, 6.572, 7.189], [9.076, 0.826, 4.483], [8.861, 4.489, 8.088], [0.239, 9.411, 9.613], [7.094, 7.633, 7.47], [6.854, 8.708, 6.537], [4.398, 5.313, 4.915], [8.46, 4.683, 2.028], [6.051, 4.233, 1.819], [2.34, 8.661, 1.038], [1.108, 3.817, 7.474], [10.159, 8.172, 5.899], [6.958, 5.163, 3.869], [8.94, 5.987, 8.204], [7.851, 9.129, 5.617], [7.191, 2.521, 6.068], [1.344, 9.989, 8.768], [0.535, 5.629, 2.088], [1.676, 9.941, 1.408], [3.611, 9.976, 7.957], [10.193, 2.436, 2.918], [2.032, 7.674, 3.276], [4.325, 8.055, 9.932], [9.217, 5.511, 5.454], [2.155, 7.256, 6.476], [8.262, 5.072, 3.308], [8.08, 7.902, 1.766], [1.056, 7.417, 5.493], [9.871, 3.589, 7.698], [0.018, 3.08, 1.523], [2.526, 2.964, 0.936], [4.804, 9.241, 7.817], [8.981, 8.307, 5.207], [5.481, 5.775, 5.665], [5.68, 0.606, 6.194], [4.029, 4.07, 9.317], [3.978, 1.531, 4.777], [9.407, 5.408, 4.114], [9.291, 2.321, 7.512], [1.58, 6.089, 10.055], [2.097, 1.488, 7.162], [6.86, 1.131, 5.669], [5.158, 8.289, 8.804], [6.374, 0.504, 1.052], [0.262, 9.998, 0.815], [9.894, 1.11, 7.589], [1.062, 0.81, 7.844], [3.344, 4.5, 2.819], [1.384, 6.387, 1.294], [3.116, 3.064, 2.305]], "H": [[3.265, 4.474, 8.652], [0.359, 8.333, 9.69], [1.917, 7.778, 7.402], [9.787, 9.443, 1.454], [7.951, 2.997, 5.453], [1.155, 2.704, 5.634], [3.048, 2.174, 9.236], [3.402, 5.378, 5.326], [6.28, 1.56, 0.804], [0.025, 8.604, 6.888], [10.118, 0.824, 0.778], [5.206, 2.684, 8.186], [1.274, 4.827, 7.099], [0.257, 3.164, 3.689], [3.119, 7.631, 6.131], [1.318, 5.067, 9.824], [4.64, 0.402, 2.283], [6.716, 6.984, 9.456], [4.64, 2.442, 6.536], [8.924, 7.857, 4.225], [8.026, 8.745, 2.453], [7.493, 0.374, 8.129], [5.596, 7.888, 1.409], [2.34, 6.208, 6.729], [2.262, 0.58, 1.042], [5.92, 10.136, 0.243], [2.462, 4.809, 3.368], [9.404, 2.614, 0.958], [6.397, 5.375, 8.881], [8.089, 2.487, 3.482], [7.319, 5.024, 0.333], [4.024, 0.567, 4.294], [6.084, 0.91, 3.146], [9.679, 1.359, 5.224], [7.791, 1.497, 9.438], [9.462, 9.583, 9.172], [7.436, 0.271, 1.055], [9.745, 4.809, 0.399], [5.215, 3.854, 1.261], [5.862, 9.423, 2.742], [8.714, 6.363, 9.206], [4.245, 4.866, 10.028], [3.394, 5.155, 1.948], [8.522, 1.169, 2.433], [10.075, 5.684, 6.073], [9.241, 0.254, 7.534], [7.356, 7.155, 2.07], [3.445, 9.245, 3.088], [2.965, 1.901, 4.7], [5.396, 6.377, 0.568], [6.326, 3.179, 6.075], [1.591, 10.021, 2.489], [3.808, 8.116, 4.364], [4.362, 2.23, 0.172], [7.858, 8.255, 0.76], [5.318, 6.148, 6.665], [0.956, 2.713, 9.83], [9.702, 10.192, 4.167], [4.106, 7.002, 1.583], [6.208, 1.399, 8.691], [2.611, 6.258, 9.76], [2.717, 3.28, 6.181], [4.645, 2.208, 4.251], [0.985, 6.735, 9.413], [9.96, 6.33, 8.003], [9.076, 7.468, 1.793], [0.763, 1.665, 2.949], [4.055, 2.514, 2.307], [7.573, 3.372, 0.603], [2.523, 9.293, 4.61], [2.469, 2.562, 3.013], [1.647, 3.783, 8.419]]}}, "structure_relaxed_by_dft": {"cubic_cell_side_angstrom": 10.201, "positions_angstrom": {"C": [[5.225, 3.678, 8.522], [3.081, 8.702, 10.04], [7.344, 4.505, 1.082], [4.43, 1.421, 6.21], [1.196, 2.881, 0.642], [5.731, 9.538, 6.765], [2.925, 8.705, 3.877], [6.38, 4.373, 8.508], [1.183, 6.907, 4.1], [7.634, 3.883, 8.081], [7.798, 2.491, 7.563], [7.976, 5.903, 5.925], [0.381, 5.905, 3.468], [8.878, 1.712, 3.282], [2.025, 7.524, 1.879], [2.674, 9.582, 8.943], [7.258, 1.427, 8.509], [4.896, 7.273, 0.875], [3.468, 2.753, 9.958], [5.854, 4.661, 3.067], [4.551, 4.724, 3.644], [6.374, 7.6, 8.646], [1.799, 2.835, 6.512], [6.78, 5.676, 5.131], [3.345, 0.887, 7.104], [5.643, 0.121, 2.302], [7.932, 0.282, 5.272], [9.829, 4.62, 1.451], [8.031, 6.6, 7.147], [9.128, 0.821, 4.509], [8.88, 4.53, 8.068], [0.236, 9.371, 9.557], [7.088, 7.633, 7.469], [6.854, 8.715, 6.552], [4.408, 5.261, 4.91], [8.465, 4.738, 1.996], [6.056, 4.28, 1.751], [2.314, 8.666, 1.03], [1.132, 3.821, 7.493], [0.027, 8.159, 5.962], [6.958, 5.121, 3.857], [8.989, 6.031, 8.157], [7.891, 9.15, 5.683], [7.214, 2.547, 6.065], [1.344, 9.972, 8.74], [0.561, 5.615, 2.091], [1.568, 9.92, 1.397], [3.613, 9.981, 7.949], [10.187, 2.425, 2.904], [2.029, 7.667, 3.289], [4.335, 8.061, 9.944], [9.224, 5.426, 5.463], [2.246, 7.219, 6.45], [8.275, 5.039, 3.297], [8.102, 8.043, 2.162], [1.084, 7.374, 5.522], [9.881, 3.613, 7.695], [10.196, 3.083, 1.512], [2.508, 2.934, 0.9], [4.798, 9.234, 7.808], [8.987, 8.246, 5.355], [5.478, 5.754, 5.657], [5.705, 0.623, 6.205], [4.005, 4.035, 9.272], [3.991, 1.449, 4.749], [9.421, 5.345, 4.115], [9.295, 2.345, 7.525], [1.622, 6.088, 10.051], [2.101, 1.495, 7.144], [6.893, 1.143, 5.693], [5.152, 8.287, 8.803], [6.3, 0.527, 1.006], [0.184, 9.999, 0.739], [9.894, 1.126, 7.603], [1.059, 0.805, 7.821], [3.351, 4.455, 2.807], [1.42, 6.376, 1.301], [3.127, 3.029, 2.264]], "H": [[3.246, 4.451, 8.604], [0.419, 8.305, 9.69], [2.073, 7.78, 7.368], [9.647, 9.484, 1.348], [7.981, 3.015, 5.448], [1.15, 2.725, 5.632], [3.003, 2.138, 9.187], [3.405, 5.328, 5.31], [6.351, 1.618, 0.936], [0.163, 8.654, 6.921], [10.076, 0.84, 0.654], [5.184, 2.709, 8.06], [1.324, 4.85, 7.173], [0.244, 3.152, 3.683], [3.202, 7.545, 6.03], [1.3, 5.084, 9.802], [4.601, 0.447, 2.293], [6.676, 6.917, 9.424], [4.609, 2.466, 6.471], [8.848, 7.678, 4.443], [8.04, 9.031, 2.616], [7.496, 0.415, 8.186], [5.948, 7.508, 1.03], [2.412, 6.172, 6.735], [2.153, 0.589, 1.09], [5.737, 0.158, 0.147], [2.47, 4.752, 3.371], [9.361, 2.629, 0.959], [6.351, 5.352, 8.956], [8.075, 2.434, 3.463], [7.295, 5.416, 0.446], [4.103, 0.467, 4.312], [6.129, 0.581, 3.165], [9.752, 1.388, 5.207], [7.748, 1.587, 9.47], [9.464, 9.468, 9.074], [7.32, 0.147, 0.911], [9.773, 4.826, 0.377], [5.24, 3.901, 1.162], [5.647, 9.243, 2.458], [8.769, 6.429, 9.155], [4.218, 4.822, 9.996], [3.402, 5.142, 1.954], [8.544, 1.098, 2.439], [10.091, 5.587, 6.079], [9.224, 0.28, 7.619], [7.367, 7.393, 2.635], [3.3, 9.359, 3.098], [2.95, 1.753, 4.657], [4.865, 6.183, 0.727], [6.343, 3.201, 6.052], [1.435, 9.974, 2.479], [3.806, 8.24, 4.34], [4.333, 2.18, 0.112], [7.898, 8.126, 1.092], [5.303, 6.148, 6.65], [0.915, 2.708, 9.808], [9.752, 10.176, 4.197], [4.371, 7.463, 1.81], [6.188, 1.456, 8.674], [2.671, 6.183, 9.784], [2.727, 3.288, 6.156], [4.627, 2.142, 4.199], [1.095, 6.79, 9.404], [10.013, 6.362, 7.931], [9.102, 7.631, 2.301], [0.774, 1.668, 2.928], [4.08, 2.497, 2.231], [7.591, 3.726, 0.341], [2.43, 9.303, 4.649], [2.503, 2.496, 2.974], [1.644, 3.729, 8.45]]}}, "run_times": ["melt and quenches on learned NEPs in LAMMPS, and an anneal on PET-MAD-S 1.6, 6 runs (150 atoms): 10,381 to 11,897 s each on 4 vCPUs (AMD EPYC).", "r²SCAN+rVV10 relaxation in VASP, 4 runs (150 atoms): 727 to 1,839 s each on 16 vCPUs (AMD EPYC).", "r²SCAN response to a field in VASP, with no result, 2 runs: 76 to 4,285 s each on 16 vCPUs (AMD EPYC).", "r²SCAN+rVV10 elastic constants in VASP, 4 runs (150 atoms): 850 to 1,209 s each on 16 vCPUs (AMD EPYC).", "HSE06 levels in VASP, 3 runs (150 atoms): 93 to 821 s each on 16 vCPUs (AMD EPYC).", "r²SCAN optical spectrum in VASP, 3 runs (150 atoms): 377 to 504 s each on 16 vCPUs (AMD EPYC).", "r²SCAN response to a field in VASP (150 atoms): 1,776 s on 16 vCPUs (AMD EPYC).", "r²SCAN+rVV10 force constants in VASP (150 atoms): 692 s on 16 vCPUs (Intel Xeon)."]}